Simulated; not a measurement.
{"formula": "Ta5Mn4Ru", "space_group": "P4/mmm", "property": "relaxed structure and formation energy", "method": {"name": "r²SCAN", "program": "our DFT code", "known_error": "On alloys and other crystals with few anions or none in our tests, it missed measured formation enthalpies by 0.05 eV per atom and volumes by 1.5% on average. Its competing phases and elements may have used any of our builds. Put on one zero, their energies agreed within 0.13 meV per atom in nine of ten, but about one magnetic run in fifty ended in another state."}, "notes": ["A learned potential took the relaxation's first steps, and DFT finished it. No distortion of lower symmetry was looked for, except any that an order of spins or orbitals brings, so the crystal may be unstable against one.", "The values with spin–orbit coupling rest on a further run, with no atom moved. All the others leave it out. In our tests on six compounds, our DFT code and VASP differed by 0.01 eV per atom on average in the coupling's effect on the formation energy.", "The hull is built from a list of measured and predicted phases of these elements, in the same method. Most of those were relaxed by a learned potential and then loosely by DFT, which in a few left the potential's cell as it was.", "In our tests the cohesive energies of 22 transition metals missed by 0.4 eV per atom on average, and a compound carries its elements' errors in proportion.", "The states at the Fermi level are averaged over about 0.1 eV.", "A label such as Ta1 counts that element's sites, in the structure's order.", "The formation energy is relative to bcc Ta, antiferromagnetic δ-Mn (lower in r²SCAN than its usual form) and hcp Ru.", "Our list of phases has no other structure of this formula, so none was compared."], "structure": {"cell": {"a": 3.064, "c": 15.372}, "sites": [["Ta", "1a", 0, 0, 0], ["Ta", "2g", 0, 0, 0.1966], ["Ta", "2g", 0, 0, 0.3929], ["Mn", "2h", 0.5, 0.5, 0.099], ["Mn", "2h", 0.5, 0.5, 0.2977], ["Ru", "1d", 0.5, 0.5, 0.5]], "relaxed_in": "r²SCAN", "before_relaxation": {"source": "a calculated one from the Open Quantum Materials Database", "space_group": "P4/mmm", "cell": {"a": 3.075, "c": 15.428}, "sites": [["Ta", "1a", 0, 0, 0], ["Ta", "2g", 0, 0, 0.1964], ["Ta", "2g", 0, 0, 0.3924], ["Mn", "2h", 0.5, 0.5, 0.0987], ["Mn", "2h", 0.5, 0.5, 0.2972], ["Ru", "1d", 0.5, 0.5, 0.5]]}}, "values": {"formation_energy_eV_per_atom": -0.192, "energy_above_hull_meV_per_atom": 2, "cohesive_energy_eV_per_atom": 6.09, "band_gap_eV": 0.0, "states_at_fermi_level_per_eV_per_atom": 0.28, "unenhanced_sommerfeld_coefficient_mJ_per_K2_per_mol_of_atoms": 0.66, "density_g_per_cm3": 14.1, "volume_Å3_per_atom": 14.43, "magnetic_order": "none", "formation_energy_with_spin_orbit_eV_per_atom": -0.204, "band_gap_with_spin_orbit_eV": 0.0, "states_at_fermi_level_with_spin_orbit_per_eV_per_atom": 0.26, "dimensions_of_bonding": 3, "is_polar": false, "nearest_neighbours_Å": {"Ta–Mn": 2.61, "Ta–Ru": 2.72}, "neighbours": {"Ta1": "8 Mn at 2.65 Å and 6 Ta (2 at 3.02 and 4 at 3.06 Å)", "Ta2": "8 Mn (4 at 2.64 and 4 at 2.67 Å) and 6 Ta (2 at 3.02 and 4 at 3.06 Å)", "Ta3": "4 Mn at 2.61 Å, 4 Ru at 2.72 Å and 6 Ta (1 at 3.02, 4 at 3.06 and 1 at 3.29 Å)", "Mn1": "8 Ta (4 at 2.64 and 4 at 2.65 Å) and 6 Mn (1 at 3.04 and 5 at 3.06 Å)", "Mn2": "8 Ta (4 at 2.61 and 4 at 2.67 Å), 5 Mn at 3.06 Å and 1 Ru at 3.11 Å", "Ru": "8 Ta at 2.72 Å, 4 Ru at 3.06 Å and 2 Mn at 3.11 Å"}, "lowest_mixture_of_other_formulas": [{"formula": "Ta6Mn5Ru", "space_group": "Immm", "share_of_atoms": 0.947, "formation_energy_eV_per_atom": -0.184, "structure_is_from": "Alexandria"}, {"formula": "Ta2MnRu3", "space_group": "P4/mmm", "share_of_atoms": 0.032, "formation_energy_eV_per_atom": -0.429, "structure_is_from": "Alexandria"}, {"formula": "Ta3Ru", "space_group": "P4/mmm", "share_of_atoms": 0.021, "formation_energy_eV_per_atom": -0.313, "structure_is_from": "Alexandria"}], "energy_above_that_mixture_meV_per_atom": 2}, "notes_on_the_results": {"notes": ["The relaxed crystal is itself among the listed phases, one from OQMD.", "No lower state came from starting with parallel or opposed spins."]}, "run_times": {"relaxation_and_ground_state": ["The learned potential PET-OMat, first guess at the structure, which DFT may not use (10 atoms): 7 s on 4 vCPUs (Intel Xeon).", "Our DFT code, r²SCAN single point, 13 runs (10 atoms): from 11 s (324 k-points, light settings) to 36 s (324 k-points, spin-polarised, light settings) on 4 vCPUs (AMD EPYC), summing to 4.8 min.", "Our DFT code, r²SCAN single point, 7 runs (20 atoms, spin-polarised, light settings): from 15 s (162 k-points) to 22 s (144 k-points) on 16 vCPUs (AMD EPYC), summing to 2.1 min.", "Our DFT code, r²SCAN relaxation, 3 runs (10 atoms): from 11 s (288 k-points, 5 steps) to 20 s (256 k-points, spin-polarised, 8 steps) on 16 vCPUs (AMD EPYC), summing to 50 s.", "Our DFT code, r²SCAN single point (10 atoms, 288 k-points, spin-polarised, light settings): 56 s on 4 vCPUs (AMD EPYC).", "Our DFT code, r²SCAN single point with band energies (10 atoms, 324 k-points, bands at 162 k-points): 12 s on 16 vCPUs (AMD EPYC).", "Our DFT code, r²SCAN single point with density of states (10 atoms, 162 k-points, 1,296-point k-mesh for the density of states): 23 s on 4 vCPUs (AMD EPYC).", "Our DFT code, r²SCAN+SOC single point with density of states (10 atoms, 162 k-points, 1,296-point k-mesh for the density of states): 24 s on 16 vCPUs (AMD EPYC).", "Together these used 82 vCPU-minutes."]}}